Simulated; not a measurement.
{"formula": "Bi2OS2", "space_group": "P4/nmm", "property": "pair of antisites", "of": {"defect": "O and S on each other's sites", "charge": 0}, "method": {"name": "r²SCAN+rVV10 supercell, relaxed in a fixed cell", "program": "dft", "known_error": "It wasn't checked against measurement; in seven tests a larger cell changed it by up to 0.34 eV, and may change it by more where the two atoms aren't neighbours or leave their sites."}, "notes": ["Two nearby atoms of unlike elements, from among O and S, were exchanged in a supercell of 80 atoms that repeats every 11.2 Å, and all atoms were relaxed in the fixed cell.", "Only the neutral defect was calculated, though in a crystal with a gap a charged one may cost less.", "An element's sites are numbered in the order in which the structure lists them.", "The values leave out spin–orbit coupling.", "The remaining notes are on the crystal's structure and ground state.", "The ground state's two gaps alone don't show whether spin–orbit coupling has inverted the bands.", "Without spin–orbit coupling, the gap in r²SCAN+rVV10 of a compound of Pb, Bi or Po can be far wider than the real one, as it is in PbTe and Bi₂Te₃.", "With spin–orbit coupling a gap in r²SCAN+rVV10 is usually too narrow, unless the bands are inverted, so it needn't be nearer the real one than the gap without."], "values": {"energy_to_exchange_two_nearby_atoms_eV": 2.01}, "structure": {"origin_choice": 2, "cell": {"a": 3.948, "c": 13.913}, "sites": [["Bi", "2c", 0.25, 0.25, 0.0898], ["Bi", "2c", 0.25, 0.25, 0.6331], ["O", "2a", 0.75, 0.25, 0], ["S", "2c", 0.25, 0.25, 0.3924], ["S", "2c", 0.25, 0.25, 0.8129]], "relaxed_in": "r²SCAN+rVV10", "starting_structure": "a calculated one from the Materials Project"}, "ground_state": {"method": "r²SCAN+rVV10", "program": "dft", "energy_above_hull_meV_per_atom": 0, "magnetic_order": "none"}, "notes_on_the_results": {"notes": ["The cheapest pair is O–S2 (3.27 Å), whose exchange takes 2.01 eV.", "The mean distance to the atoms that were nearest to each site goes from 2.34 to 2.63 Å with S on O's site and from 2.50 to 2.06 Å with O on S2's site. The distances that shorten by 0.4 Å or more, to under 3.6 Å, are 1 Bi–O from 2.50 to 2.06 Å, 1 Bi–O from 3.10 to 2.39 Å, 1 Bi–O from 3.10 to 2.59 Å, 1 O–S from 3.95 to 3.38 Å and 1 O–O from 3.27 to 2.81 Å. Besides, 1 Bi and 1 O move by 0.6 to 0.7 Å.", "The crystal's gap in r²SCAN+rVV10 is 1.08 eV, and the swap leaves no level deep in it, and no free electrons or holes.", "A learned potential (PET-OMat) gave DFT its first guesses. It also pushed the atoms around this pair to look for other minima, and the lowest that it reached in that way led DFT to the form that counts. Also relaxed: O–S2 (3.27 Å) from its first guess, 0.08 eV higher; O–S1 (5.81 Å), 0.25 eV higher."]}, "run_times": {"this_property": ["The learned potential PET-OMat, relaxations of a supercell with an antisite pair (80 atoms, 2 defect positions): 55 s on 16 vCPUs (AMD EPYC).", "r²SCAN+rVV10 relaxation in a fixed cell, 5 runs (80 atoms, 4 k-points): from 2.7 min (5 steps) to 12 min (8 steps) on 16 vCPUs (AMD EPYC), summing to 34 min.", "r²SCAN+rVV10 single point, 11 runs (80 atoms): from 53 s to 2.6 min (both of those: 8 k-points) on 16 vCPUs (AMD EPYC), summing to 17 min.", "r²SCAN+rVV10 single point (10 atoms, 64 k-points): 11 s on 4 vCPUs (AMD EPYC).", "Together these used 14 vCPU-hours.", "Its runs, timed or not, include those on the perfect crystal."]}}